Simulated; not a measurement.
{"formula": "Y2PSe", "space_group": "I4_1/amd", "property": "electric field gradients and quadrupole couplings", "method": {"name": "r²SCAN", "program": "dft", "known_error": "In our tests on 74 crystals, 83 quadrupole couplings of various elements lay typically 10% from the measured ones, and within 25% four times in five, though small ones can be far off."}, "notes": ["The gradients are for atoms at rest. Vzz is the tensor's principal value of largest size."], "caution": "Some of these results are doubtful; see the notes after them.", "values": {"sites": {"Y": {"Vzz_1e21_V_per_m2": -3.7, "asymmetry": 0.89}, "P": {"Vzz_1e21_V_per_m2": -1.51, "asymmetry": 0.0, "Vzz_axis": "along c (towards a neighbouring Y)"}, "Se": {"Vzz_1e21_V_per_m2": 2.96, "asymmetry": 0.0}}}, "structure": {"origin_choice": 2, "cell": {"a": 5.708, "c": 11.479}, "sites": [["Y", "8e", 0, 0.25, 0.1149], ["P", "4a", 0, 0.75, 0.125], ["Se", "4b", 0, 0.25, 0.375]], "relaxed_in": "r²SCAN", "starting_structure": "a calculated one, made by putting other elements into a structure from the Materials Project or the Crystallography Open Database and relaxing it with the learned potential PET-OMat"}, "ground_state": {"method": "r²SCAN", "program": "dft", "energy_above_hull_meV_per_atom": 18, "magnetic_order": "none"}, "notes_on_the_results": {"notes": ["By Löwdin's projections, P's p orbital along the axis of Vzz holds 1.38 electrons, and the two across it 1.36 each on average. These counts move charge from anions to cations, so they compare only between sites with like neighbours, and to about 0.03 electron. In our tests an imbalance of under 0.2 electron followed the gradient poorly.", "At Y and Se, a coarser mesh of k-points may change the gradient by up to a quarter, or by 0.04 × 10²¹ V/m² where it is small.", "Where the asymmetry is near 1, Vzz's sign and axis say little.", "The remaining notes are on the crystal's structure and ground state.", "The crystal lies 18 meV per atom above another structure of this formula, one built by analogy with a form of Y₂PS, in space group R-3m."]}, "run_times": {"this_property": ["r²SCAN single point with electric field gradients (8 atoms, 2,000 k-points): 10 s on 16 vCPUs (Intel Xeon).", "r²SCAN single point with electric field gradients (8 atoms, 1,024 k-points): 27 s on 4 vCPUs (Intel Xeon).", "r²SCAN single point (8 atoms, 432 k-points): 23 s on 4 vCPUs (Intel Xeon).", "Together these used 6.0 vCPU-minutes."]}}